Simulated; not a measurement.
{"formula": "CuSnSb2", "space_group": "I-42d", "property": "Mössbauer parameters", "of": {"nucleus": "121Sb"}, "method": {"name": "r²SCAN+rVV10", "program": "dft", "known_error": "In our tests its isomer shifts missed 16 measured ones by 0.5 mm/s on average, and its quadrupole couplings missed 83 measured ones of various elements, three of them Sb's, by 10% in the median."}, "notes": ["The parameters are for atoms at rest. Velocities are for the γ ray of 37.13 keV. The coupling is eQVzz, for the ground level's tabulated quadrupole moment Q of −543 mb (Stone, IAEA, INDC(NDS)-0833, 2021).", "The isomer shift is against InSb, from the density at the nucleus by a straight line that is fitted to the measured shifts of 16 sites. In our tests that line put InSb itself at +0.47 mm/s, and not at zero. How well it ranks similar crystals hasn't been tested.", "Spin–orbit coupling is left out, which can move the gradients at and beside Sn and Sb. In our tests it moved some heavy elements' by next to nothing, and Bi's in Bi₂Se₃ by over half."], "structure": {"cell": {"a": 6.157, "c": 12.276}, "sites": [["Cu", "4a", 0, 0, 0], ["Sn", "4b", 0, 0, 0.5], ["Sb", "8d", 0.2045, 0.25, 0.125]], "relaxed_in": "r²SCAN+rVV10", "starting_structure": "a calculated one from the Alexandria database"}, "values": {"sites": {"Sb": {"isomer_shift_mm_per_s": -0.52, "quadrupole_coupling_mm_per_s": 9.1, "Vzz_1e21_V_per_m2": -20.8, "asymmetry": 0.66, "Vzz_axis": "at 30° to its shortest bond (to Cu)"}}}, "ground_state": {"method": "r²SCAN+rVV10", "program": "dft", "energy_above_hull_meV_per_atom": 91, "magnetic_order": "none"}, "notes_on_the_results": {"notes": ["By Löwdin's projections, Sb's valence shell holds 1.69 s and 3.55 p electrons, of which the p orbital along the axis of Vzz holds 1.36 electrons, and the two across it 1.09 each on average. These counts move charge from anions to cations, so they compare only between sites with like neighbours, and to about 0.03 electron. In our tests such counts followed large changes of a gradient, but not always those of about 10%. In a few test crystals an s electron was worth about −19 mm/s of shift, and a p electron +1."]}, "run_times": {"this_property": ["r²SCAN+rVV10 single point with electric field gradients, 2 runs (8 atoms): 30 s (864 k-points) and 63 s (2,025 k-points) on 16 vCPUs.", "r²SCAN+rVV10 single point (8 atoms, 392 k-points): 68 s on 4 vCPUs (Intel Xeon).", "Together these used 29 vCPU-minutes."]}}